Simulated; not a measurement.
{"formula": "C10H14Cd2Cl4CuN4O8", "space_group": "P-1", "property": "relaxed structure and formation energy", "method": {"name": "r²SCAN+rVV10", "program": "dft", "known_error": "On molecular and organic crystals with hydrogen in our tests, none with a Hubbard U, it put 14 formation energies 0.1 eV per atom below their measured enthalpies, and made volumes 5% too small, on average. Its competing phases and elements may have used any of our builds. Put on one zero, their energies agreed within 0.13 meV per atom in nine of ten, but about one magnetic run in fifty ended in another state."}, "notes": ["The hull is built from a list of measured and predicted phases of these elements, in the same method. Most of those were relaxed by a learned potential and then loosely by DFT, which in a few left the potential's cell as it was.", "In our tests the cohesive energies of 22 transition metals missed by 0.4 eV per atom on average, and a compound carries its elements' errors in proportion.", "The formation energy leaves out zero-point energy, which matters with so much hydrogen.", "An organic compound can lie far above the hull and still keep, since its bonds change only over high barriers.", "The groups are judged by their atoms' distances, and leave out bonds to metals.", "A label such as C1 counts that element's sites, in the structure's order.", "Our list of phases has no other structure of this formula, so none was compared.", "r²SCAN binds monovalent Cu in oxides too weakly against divalent Cu and the metal, by about 0.1 eV for each Cu atom in our test against measurement. So it makes Cu₂O unstable against CuO and Cu, though the real one is stable.", "Without a U, the gap in r²SCAN+rVV10 of a compound with moments on an open d shell can be several times too narrow.", "r²SCAN+rVV10 can choose the wrong magnetic order, or give one to a crystal that really has none."], "caution": "Some of these results are doubtful; see the notes after them.", "values": {"formation_energy_eV_per_atom": -0.65, "energy_above_hull_meV_per_atom": 169, "cohesive_energy_eV_per_atom": 4.46, "band_gap_eV": 1.57, "gap_is_direct": false, "least_direct_gap_eV": 1.59, "density_g_per_cm3": 2.43, "volume_Å3_per_atom": 11.87, "magnetic_order": "ferromagnetic", "kind_of_order_is_decided_in_this_method": false, "net_moment_μB_per_formula_unit": 1.0, "covalent_groups_of_non_metals_per_formula_unit": {"C5H3N2O2": 2, "H2O": 4}, "dimensions_of_bonding": 2, "is_polar": false, "nearest_neighbours_Å": {"O–H": 0.97, "C–H": 1.08, "C–O": 1.23, "C–N": 1.33, "Cu–N": 1.96, "H–Cl": 2.19, "Cd–O": 2.4, "Cd–Cl": 2.56}, "neighbours": {"Cu": "2 N at 1.96 Å and 4 O (2 at 2.00 and 2 at 2.38 Å) [CuN₂O₄ octahedron, uneven bonds, angles 82 to 98°]", "Cd": "1 O at 2.40 Å, 1 N at 2.41 Å and 4 Cl at 2.56 to 2.63 Å [CdONCl₄ octahedron, angles 79 to 100°]", "C1": "1 N at 1.34 Å and 2 C at 1.39 and 1.50 Å", "C2, C4 and C5": "1 H at 1.08 Å, 1 N at 1.33 Å and 1 C at 1.39 Å (N–C–C 120 to 121°)", "C3": "2 O at 1.23 and 1.28 Å (125° apart) and 1 C at 1.50 Å", "O1": "1 C at 1.28 Å and 1 Cu at 2.00 Å (C–O–Cu 113°)", "O2": "1 C at 1.23 Å", "O3": "2 H at 0.97 and 0.98 Å (103° apart) and 1 Cu at 2.38 Å", "O4": "2 H at 0.98 Å (107° apart) and 1 Cd at 2.40 Å", "N1": "2 C at 1.33 and 1.34 Å (119° apart) and 1 Cu at 1.96 Å", "N2": "2 C at 1.33 Å (118° apart) and 1 Cd at 2.41 Å", "H1, H3 and H6": "1 C at 1.08 Å", "H2": "1 O at 0.97 Å, facing 1 Cl at 2.19 Å (O–H···Cl 159°)", "H4 and H5": "1 O at 0.98 Å, facing 1 O at 1.80 Å (O–H···O 172 to 177°)", "H7": "1 O at 0.98 Å, facing 1 O at 1.69 Å (O–H···O 173°)", "Cl1": "1 H at 2.19 Å (bonded to another atom) and 2 Cd at 2.60 and 2.63 Å (Cd–Cl–Cd 93°)", "Cl2": "2 Cd at 2.56 and 2.61 Å (93° apart)"}, "shortest_distances_of_other_pairs_Å": {"Cd–Cd": 3.74}, "lowest_mixture_of_other_formulas": [{"formula": "NH4Cl", "space_group": "P-43m", "share_of_atoms": 0.419, "formation_energy_eV_per_atom": -0.706, "structure_is_from": "the Materials Project"}, {"formula": "CdCO3", "space_group": "R-3c", "share_of_atoms": 0.194, "formation_energy_eV_per_atom": -1.547, "structure_is_from": "the Materials Project"}, {"formula": "C", "share_of_atoms": 0.151}, {"formula": "CO2", "space_group": "Pa-3", "share_of_atoms": 0.081, "formation_energy_eV_per_atom": -1.384, "structure_is_from": "the Materials Project"}, {"formula": "NH4CdCl3", "space_group": "Pnma", "share_of_atoms": 0.07, "formation_energy_eV_per_atom": -0.954, "structure_is_from": "the Materials Project"}, {"formula": "C3H3O3N3", "space_group": "C2/c", "share_of_atoms": 0.062, "formation_energy_eV_per_atom": -0.711, "structure_is_from": "the Materials Project"}, {"formula": "Cu", "share_of_atoms": 0.023}], "energy_above_that_mixture_meV_per_atom": 169}, "measured": ["Measured at 190 K: a = 6.708 Å, b = 8.142 Å, c = 10.364 Å, α = 76.57°, β = 75.42° and γ = 86.28° (Ciurtin et al., Dalton Transactions, 2003; COD 7012571). The relaxed volume is 4.2% smaller. In the measured cell, the relaxed fractional coordinates put every atom but H within 0.12 Å of its measured place, and every H within 0.24 Å. A measured place of H is often rough, above all where it was found with X-rays, which hardly see H and put it too near the atom that it is bonded to.", "Measured: volume 12.39 Å³/atom (190 K, diffraction)."], "structure": {"cell": {"a": 6.649, "b": 7.975, "c": 10.29, "alpha": 75.96, "beta": 74.68, "gamma": 86.93}, "sites": [["Cu", "1a", 0, 0, 0], ["Cd", "2i", 0.2884, 0.4933, 0.4123], ["C", "2i", 0.0021, 0.7403, 0.8653], ["C", "2i", 0.0467, 0.3581, 0.2165], ["C", "2i", 0.1613, 0.6894, 0.9468], ["C", "2i", 0.2539, 0.0673, 0.1816], ["C", "2i", 0.3035, 0.1675, 0.262], ["O", "2i", 0.1696, 0.7859, 0.0283], ["O", "2i", 0.2666, 0.5586, 0.9369], ["O", "2i", 0.2918, 0.093, 0.8072], ["O", "2i", 0.4539, 0.6491, 0.1811], ["N", "2i", 0.1023, 0.1153, 0.1182], ["N", "2i", 0.2001, 0.3122, 0.2787], ["H", "2i", 0.0365, 0.5242, 0.7699], ["H", "2i", 0.2316, 0.1464, 0.7308], ["H", "2i", 0.3358, 0.9498, 0.1678], ["H", "2i", 0.3777, 0.1855, 0.8126], ["H", "2i", 0.351, 0.6872, 0.1268], ["H", "2i", 0.4282, 0.1305, 0.3128], ["H", "2i", 0.4514, 0.4294, 0.8656], ["Cl", "2i", 0.017, 0.2969, 0.6191], ["Cl", "2i", 0.4034, 0.6982, 0.5436]], "relaxed_in": "r²SCAN+rVV10", "before_relaxation": {"source": "a measured one from the Crystallography Open Database", "space_group": "P-1", "cell": {"a": 6.708, "b": 8.142, "c": 10.364, "alpha": 76.57, "beta": 75.42, "gamma": 86.28}, "sites": [["Cu", "1a", 0, 0, 0], ["Cd", "2i", 0.2861, 0.4912, 0.4144], ["C", "2i", 0.001, 0.7444, 0.863], ["C", "2i", 0.0476, 0.3552, 0.2173], ["C", "2i", 0.1608, 0.6936, 0.9466], ["C", "2i", 0.2452, 0.062, 0.1927], ["C", "2i", 0.2958, 0.1618, 0.2716], ["O", "2i", 0.1693, 0.7906, 0.0256], ["O", "2i", 0.2627, 0.5634, 0.9377], ["O", "2i", 0.2861, 0.1017, 0.8129], ["O", "2i", 0.4505, 0.6389, 0.1862], ["N", "2i", 0.0988, 0.1108, 0.1248], ["N", "2i", 0.1976, 0.3083, 0.283], ["H", "2i", 0.0263, 0.5427, 0.7744], ["H", "2i", 0.238, 0.143, 0.743], ["H", "2i", 0.3155, 0.9579, 0.1869], ["H", "2i", 0.352, 0.186, 0.81], ["H", "2i", 0.364, 0.665, 0.14], ["H", "2i", 0.4015, 0.1256, 0.3181], ["H", "2i", 0.475, 0.435, 0.848], ["Cl", "2i", 0.0197, 0.3067, 0.6183], ["Cl", "2i", 0.4059, 0.6947, 0.5416]]}}, "notes_on_the_results": {"notes": ["DFT reaches this structure both by itself and after a learned potential has taken the relaxation's first steps. No distortion of lower symmetry was looked for, except any that an order of spins or orbitals brings, so the crystal may be unstable against one.", "The lowest orders that were compared lie within 1 meV per magnetic atom of each other, so in this method the crystal would order only below about 10 K, if at all, unless other pairs of spins couple more strongly.", "Through its 4 O and 2 N, Cu shares no corner. Through its 1 O, 1 N and 4 Cl, Cd shares edges with 2 Cd. That count leaves out C.", "The strongest bonds, judged by their lengths, form layers, and the shortest contact between those is O–H at 1.80 Å. Between atoms other than H it is O–O at 2.78 Å.", "The formation energy is relative to fcc Cu, hcp Cd, graphite, O₂ molecules, N₂ molecules, H₂ molecules and Cl₂ molecules.", "The magnetic order is undecided, since the lowest states are too close to rank with confidence.", "The band gap is indirect, from the zone-boundary point k = (0, 0.5, 0) to the zone-boundary point k = (0.5, −0.5, 0). Both edges of the gap belong to the minority spin. The least direct gap within one spin lies at Γ. Here k is in the reciprocal axes of the conventional cell."]}, "run_times": {"relaxation_and_ground_state": ["The learned potential PET-MAD, first guess at the structure, which DFT may not use (43 atoms): 33 s on 4 vCPUs (Intel Xeon).", "r²SCAN+rVV10 single point, 17 runs: from 7 s (43 atoms, 18 k-points, light settings) to 27 s (86 atoms, 9 k-points, spin-polarised, light settings) on 16 vCPUs (AMD EPYC), summing to 4.4 min.", "r²SCAN+rVV10 relaxation, 5 runs (spin-polarised): from 34 s (43 atoms, 18 k-points, 9 steps) to 94 s (86 atoms, 48 k-points, 2 steps) on 16 vCPUs (AMD EPYC), summing to 5.0 min.", "r²SCAN+rVV10 single point with band energies, 2 runs (43 atoms, 96 k-points, spin-polarised): 65 s (bands at 45 k-points) and 86 s (bands at 86 k-points) on 16 vCPUs (AMD EPYC).", "Together these used 3.2 vCPU-hours."]}}